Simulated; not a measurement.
{"film": "CuAl2", "face": "θ-CuAl₂(101)", "precursor": "[Cu(Me-amd)]2", "co_reactants": ["Al(CH3)3"], "abbreviations": {"HMe-amd": "N,N'-dimethylacetamidine, C4H10N2", "Me-amd": "N,N'-dimethylacetamidinate, C4H9N2"}, "about": "A calculated cycle of thermal atomic layer deposition (ALD), in growth on one face of the film itself, so it says nothing of nucleation on another material. Its values are calculated, and use a measurement only where they say so. The precursor and the process may never have been tried, and volatility wasn't calculated. * marks an adsorbed species, (g) a gas and (s) a solid. Formulas show which atoms are joined, and no multiple bonds.", "caveat": "In rev-vdW-DF2's tests of this slab with Cl, CO and an adatom, a finer k-mesh than the energies' moved an energy of adsorption by up to 0.03 eV (2.5%), a wider cell (where the site was the same) by 0.01 eV (1.1%), and more held layers by 0.11 eV (10.4%), where the percentages are of those energies' mean size. By rev-vdW-DF2's static energies this ending would take up more Al even at the film's Al-poor limit, so a lone fragment here binds to a face that would probably be partly covered. The film is taken to be this form of the crystal, though it may grow in another, or be amorphous.", "series": ["Thermal ALD on θ-CuAl₂(101) with Al(CH3)3, in which the metal's precursor changes", "Thermal ALD on θ-CuAl₂(101) from [Cu(Me-amd)]2, in which the co-reactant changes", "Thermal ALD from [Cu(Me-amd)]2 and Al(CH3)3, in which the film or its face changes"], "conditions": "[Cu(Me-amd)]2 at 10 Pa for 2 s, then Al(CH3)3 at 100 Pa for 10 s, each followed by 5 s in vacuum. Single Cu(Me-amd) units are in equilibrium with larger molecules, which are taken to land as such units with no barrier. Single Al(CH3)3 units are in equilibrium with larger molecules, which are taken to land as such units with no barrier.", "method": {"slab": "The slab was cut from the crystal at rev-vdW-DF2's lattice (a = 6.044, c = 4.870 Å), and is 6.3 Å thick, with its lowest 42% of atoms held and Al and Cu outermost. In rev-vdW-DF2 its surface energy is 20% above that of the lowest face that was tried, (001), at chemical potentials midway between those of the film's equilibria with its two neighbouring solids.", "dft": "Plane-wave PAW DFT in our DFT code. Each adsorbed fragment and each step was calculated alone on a slab about 11 to 14 Å wide. Learned potentials proposed poses and paths, and rev-vdW-DF2 gave the structures and the adsorbates' harmonic vibrations. r²SCAN+rVV10, optB88-vdW and RPBE are single points on those. optB88-vdW is close kin to rev-vdW-DF2, so their agreement shows little. RPBE has no dispersion, and can leave a molecule unbound on those structures, which acts as a false barrier to its landing, so its kinetics means little for bulky precursors.", "network": "The steps were listed by rule: the loss of each ligand, the scissions of small fragments, chosen transfers of H and of ligands, and the ways to volatile products. A step outside that list may be faster. A metal complex or silane that any of our cycles doses is taken only in the pose in which it lands, even where a step makes it on the face. Some have a form that is lower by 0.2 to about 2 eV, so such a step can be far too slow. A larger ligand breaks down only by the one or two routes that a rough search with the learned potential PET-MAD found easiest, and takes H in one order. That choice matters: for one Ru precursor, adding other cycles' carbon fragments cut the growth 7 to 600 times, and the precursor's own deposition thousands of times. The co-reactant by itself runs on all this cycle's steps, which depend on the precursor's ligands, so its own deposit, and whether growth counts as self-limited, can differ greatly between cycles on one face.", "rates": "Harmonic transition-state theory, on the adsorbates' own modes less a saddle's lowest, with those under 50 cm⁻¹ raised to that, and ideal gases with their full entropy. There's no tunnelling, and equivalent paths count once. Diffusion and a molecule's landing in its adsorbed state are assumed to have no barrier. An atom joins or leaves a solid, with no barrier, as a bare adatom. On a flat face a lone one usually lies well above the solid, so the last ligand may leave more easily at a real step or island. A metal atom can also do so with one of the face's O, as at a kink, and in a further run with one halogen. Either can give etching, which may or may not be real. Where DFT's layers of a compound film's own elements, or of Al or Zn, gather into islands, atoms also pass straight between those and the solids, which can speed etching as well as growth, though a step's values are a lone adatom's. Other atoms first have to leave theirs.", "simulation": "Our own mean-field rate equations, with 15 sites a nm² and nothing fitted to measurements, ran from the clean face for up to 100 cycles. Residues can go on building up for thousands, so even a growth that isn't marked as still changing may later fall, or stop. By-products never return, one with a metal, Si or B but no C or H leaves no faster than its vapour pressure in that functional allows (where it isn't also a reactant, and the calculated solids and 100 Pa of O2 can make it up; RPBE's is often many powers of ten above the others', and can give false etching), and the face keeps its structure. In a cycle, residues stay on top and block the face, and a solid that their chemical potentials favour is only noted. The precursor was also run by itself, on the steps that all its cycles on this face share, and once more with its metal's carbides, nitrides, oxides and phosphides free to grow and one atomic layer of the film within reach. Any carbon of its own can also become graphite, with no barrier, in a third such run, and in no other. In those three its own O, and its N except on a nitride, are crowded as its other fragments are. No other solid has a surface of its own, so the model can miss the growth of an oxide that ends a real window. The cycles ended sooner only where they repeated exactly, or were very slow to integrate. Any others are marked as still changing if their deposit varied by over 5% plus 0.005 atoms a nm² in the last 30, unless they swing. A swing's mean can depend on the time steps. The metal and each calculated compound of the film's two elements can grow, with no barrier to nucleation or to mixing, though a bare metal atom reaches a compound only through its pure solid, and one atomic layer of the earlier film can react in each cycle, or in the whole of a reactant's run by itself. Many windows rest on that depth. Bare foreign adatoms that are under 1e-20 a site name no solid, unless the face also holds islands of them, or bare carbon chains.", "crowding": "A fragment's binding weakens as in DFT's layers of it, or of one with the same two or more atoms other than H, and steeply beyond the densest, which a small cell can make too sharp for a large ligand. Any other, and NH3, is raised by the layer's spreading pressure times its van der Waals footprint, and if it's volatile by at most its binding. Any attraction in DFT's layers is left out, unless single atoms gather into islands. A gas with a calculated vapour pressure counts as volatile above 1e-4 Pa, a sharp switch that can itself start or stop the growth. Only this cycle's own layers lend their curves, so another cycle on this face may crowd the same fragment differently. A molecule that may lie on top of the layer takes almost no room, so one that evaporates slowly can pile up past a layer. A metal complex's saddle is raised as its reactants are, and any other by the mean of its two sides. There are no hydrogen bonds between unlike species, so NH3 and H2O are hindered too much. In 5678 of our rev-vdW-DF2 calculations of a fragment or a saddle in a layer of another, made after this rule was chosen, the mean rise was 0.52 eV, and 0.80 eV by this rule, whose mean error was 0.50 eV (77% of the rises' mean size). 40% of those layers were of O, CO, Cl or F, and 75% on pure metals. A full layer can jam, since a step's products need their whole size in it, which can give a false lack of growth. Growth can be very sensitive to those sizes: making one residue 7% smaller cut one cycle's a hundredfold, and giving fragments that differ only in H their own sizes, in place of one, moved some onsets by over 200 K, in several functionals alike. The model also assumes that H crowds only H, that bare metal atoms crowd only each other, that a co-reactant's own O, N, halogen, Si, B, Al or Zn species crowd only each other (but for O beside a halide or oxide precursor), and that all the rest crowd each other. In DFT's layers those groups do crowd each other. The assumption stands in for a real layer's defects and for reactions on top of it, so the groups' amounts can add up to more than a real face holds. One further run has a single group. Where a layer was calculated in two cells, and its lone fragment binds more strongly in the wider one than in the narrower, that gain is left out, as is any smaller repulsion."}, "checks_against_measurements": ["This model missed our pass mark against published processes (70% of each outcome right, and temperatures within 50 K, better than guessing their median and 75% in order). So did an earlier version, whose cases guided its changes. It ran at its own doses, on flat faces, and is fitted to no case, but wasn't built blind to any. Growth counted, self-limited or not, at any temperature that the paper tried, unless one foreign solid stayed favoured. The figures are rev-vdW-DF2's. Its new cases are too few for a pass. Of 6 processes that grew the metal, it grew it in 3, but all of those are just old cases with one more dose. In 6 that grew an oxide or a nitride, it grew no metal, but nothing else either. For 7 precursors, its temperatures of decomposition were a mean 219 K from the published ones (42% of the absolute temperature; +162 K with its sign), or 120 K (23%; +40 K) if their carbon can become graphite, against 85 K for guessing their median. Many of the published ones are only upper bounds, and one is disputed. On the old cases, which are no test of the changes, it grew the metal in 19 of the 24 that did (RPBE in 4, and rev-vdW-DF2 in 2 if every adsorbate crowds every other), and wrongly in 3 of the 11 that didn't. It was off by 78 K (16%; +58 K) in 18 lowest reported temperatures of growth, against 47 K for guessing, and by 267 K (50%; +255 K) in 8 of decomposition, or 126 K (24%; +37 K) with graphite, against 86 K. Temperatures outside 50 to 650 °C count as those ends, and without graphite 9 of the 15 precursors didn't decompose below 650 °C. Most of the processes that grew the metal burn the ligands of Ru, Rh or Ir, and none confirms the model's growth from a chloride, or of a silicide or an aluminide.", "The model also missed our pass mark on published processes for Co, Cu, Ni, Pt, W and four nitrides, with no silicide or aluminide among them. They were listed beforehand, but the model was then changed after runs on closely related cycles, and a few weren't calculated. In rev-vdW-DF2 it grew the metal in 13 of 15 that did (7 if every adsorbate crowds every other, and 4 in RPBE), though two of those were only a Cu precursor's own decomposition. The count stayed at 13 until more of nitrogen's steps were added, which made it 14, but that came after these results had been seen, so the gain is no test. It grew the metal in just 2 of 12 more that had been set aside as poorer tests. It grew a conducting nitride in 2 of 10 that did, and only from 450 °C. Of 28 that gave an oxide, another nitride or nothing, it wrongly grew the conductor in 11 (4 with that crowding), and nothing in 14. With O₂ or O₃ as the only co-reactant, all 12 processes of Co, Cu, Ni and W really gave oxides, but it gave the metal in 7. It was off by a mean 122 K (23% of the absolute temperature; +89 K with its sign) in 11 lowest reported temperatures of growth, most of all on the nitrides, against 79 K for guessing their median. In 11 temperatures of decomposition, many only bounds and none on Cu or Ni, it was off by 264 K (51%; +264 K), or 135 K (26%; +84 K) with graphite, against 66 K. Those figures count as 650 °C the 2 that didn't grow below that, and the 7 that didn't decompose (1 with graphite).", "Against the tabulated enthalpies of 26 whole reactions of 12 precursors (halides, carbonyls and RuO₄), for each molecule of precursor, the mean absolute error was 1.57 eV (47% of the mean size) in rev-vdW-DF2, 1.59 (47%) in r²SCAN+rVV10, 1.94 (57%) in optB88-vdW and 1.76 (52%) in RPBE. Every one was too far uphill in every method, so the methods' spread doesn't show this error. VASP repeated three of them in all but RPBE, and was a further 0.05 to 0.36 eV uphill (2% to 13% of the error). In rev-vdW-DF2, 93 differences between them of over 0.3 eV (5.1 on average) were 15% off, and 95% had the right sign. So rev-vdW-DF2 missed our pass mark (0.5 eV and 15%). For 3 that burn two precursors' ligands, the mean absolute error was 5.53 eV (8.9% of the mean size) in rev-vdW-DF2, 4.46 (7.1%) in r²SCAN+rVV10, 5.67 (9.1%) in optB88-vdW and 4.88 (7.8%) in RPBE. So rev-vdW-DF2 missed our pass mark (the same).", "Against 15 barriers of small molecules on Ru, Rh, Ir and NiAl, derived from measurements (three are those of functionals that match molecular beams, one of them RPBE), the mean absolute error was 0.41 eV (46% of the mean size) in rev-vdW-DF2, 0.50 (55%) in r²SCAN+rVV10, 0.35 (39%) in optB88-vdW and 0.16 (18%) in RPBE. On average rev-vdW-DF2 put the 7 from the gas 0.56 eV (77%) too low, the 5 splittings on the surface 0.29 eV (31%) too low and the 3 recombinations 0.28 eV (22%) too high. In rev-vdW-DF2, 29 differences between them of over 0.2 eV (0.87 on average) were 58% off, and 86% had the right sign. So rev-vdW-DF2 missed our pass mark (0.2 eV and 25%, with differences under 50% off and 85% right in sign). RPBE met it. Trends between faces are barely tested. No measured case had a halogen, a precursor or a large ligand, or was on Mo or a silicide.", "Against 9 binding energies of H, O and small molecules on Ru, Rh and Ir, derived from measurements, the mean absolute error was 0.33 eV (29% of the mean size) in rev-vdW-DF2, 0.49 (43%) in r²SCAN+rVV10, 0.33 (29%) in optB88-vdW and 0.29 (25%) in RPBE. In rev-vdW-DF2, all of them were too strong. RPBE's error is mostly that of NH₃ and two alkanes, which it binds too weakly or not at all. In rev-vdW-DF2, 7 differences between them of over 0.2 eV (0.61 on average) were 25% off, and 100% had the right sign. So rev-vdW-DF2 missed our pass mark (0.2 eV and 25%, with differences under 50% off and 85% right in sign). Trends between faces are barely tested. No measured case had a halogen, a precursor or a large ligand, or was on Mo or a compound."], "this_network": {"fragments": 59, "steps": {"with a saddle": 89}, "layers": 15}, "how_steps_are_given": "Each functional's list is the reaction energy and the barrier (electronic, in eV), and log10 of the rate constant per second at 200, 300 and 400 °C. All are for the bare face, and count from reactants that lie apart, so crowding changes them. A rate is the constant times each reactant's coverage, and a landing's is for one site at its dose's pressure. The bonds and the prefactor are rev-vdW-DF2's, and the prefactor goes with the electronic barrier at 300 °C. The lists of fastest steps rank only scissions, chosen transfers and desorption, and not additions or most other reverse steps, which may be faster.", "cycle": {"simulation": "rev-vdW-DF2's at 150 °C", "outcome": "self-limited growth, off the film's composition, with solid C favoured", "its last cycle's balance for each Cu atom, to two figures, without traces but with side reactions, which an endless supply of gas can make huge": "0.5 [Cu(Me-amd)]2(g) + 0.34 Al(CH3)3(g) → 0.98 Cu(s) + 0.34 Al(Me-amd)(CH3)2(g) + 0.32 HMe-amd(g) + 0.32 CH3CHNCH3(g) + 0.19 C2H4(g) + 0.34 HCN(g) + 0.24 H2(g)", "route": "One closed route along that cycle's net flows, for one unit of Cu. Others run beside it, so its net reaction needn't be the balance.", "net": {"reaction": "1/2 [Cu(Me-amd)]2(g) + 1/2 Al(CH3)3(g) → Cu(s) + 1/2 Al(Me-amd)(CH3)2(g) + 1/2 HMe-amd(g) + 1/4 C2H4(g)", "electronic energy, and free energy at 200, 300 and 400 °C with each gas at 1 bar, in eV": {"rev-vdW-DF2": [-1.09, -1.29, -1.34, -1.38], "r²SCAN+rVV10": [-1.26, -1.46, -1.5, -1.55], "optB88-vdW": [-1.06, -1.26, -1.3, -1.35], "RPBE": [-0.98, -1.18, -1.23, -1.27]}, "agreement": "The functionals agree on the sign at 300 °C, where they differ by up to 0.27 eV, or 20% of its mean size.", "by_other_methods": {"about": "Enthalpy at 298 K, partly from measurement. The gases and the solid's free atoms are in each method, in Gaussians, with rev-vdW-DF2's vibrations. The atoms condense by their elements' measured enthalpies of sublimation (CRC Handbook, 2000), and a compound forms from its elements in rev-vdW-DF2. It has no spin–orbit coupling, whose lowering of a heavy atom would put deposition further downhill. No rate or simulation uses it. Against the tabulated enthalpies of 12 reductions of gaseous halides and oxides by H₂, the mean absolute error was 0.46 eV (20% of the mean size) in ωB97M-V, 0.55 (23%) in ωB97M(2) and 0.35 (15%) in CCSD(T). So ωB97M-V missed our pass mark (0.5 eV and 15%). On the 26 reactions by which the slabs' methods were checked, the mean absolute error was 0.72 eV (21% of the mean size) in ωB97M-V, 0.85 (25%) in ωB97M(2) and 0.32 (9.4%) in CCSD(T). On the 3 that burn ligands, the mean absolute error was 1.68 eV (2.7% of the mean size) in ωB97M-V, 1.68 (2.7%) in ωB97M(2) and 0.32 (2.1%) in CCSD(T) (on the 1 that gave a value). No scored case had Rh or Ir.", "enthalpy_at_25_°C_eV": {"CCSD(T)": -0.67, "ωB97M-V": -1.09, "ωB97M(2)": -0.73}}}, "doses": [{"dose": "[Cu(Me-amd)]2", "sum": "1/2 [Cu(Me-amd)]2(g) + 1/2 Cu* + 1/2 H* → Cu(s) + 1/2 Cu(Me-amd)* + 1/2 HMe-amd(g)", "steps": [{"step": "[Cu(Me-amd)]2(g) → 2 Cu(Me-amd)*", "times": "1/2", "rev-vdW-DF2": [-4.99, 0.0, 3.7, 3.6, 3.6], "r²SCAN+rVV10": [-5.95, 0.0, 3.7, 3.6, 3.6], "optB88-vdW": [-4.98, 0.0, 3.7, 3.6, 3.6], "RPBE": [-2.92, 0.0, 3.7, 3.6, 3.6]}, {"step": "Cu(Me-amd)* → Cu* + Me-amd*", "times": "1/2", "rev-vdW-DF2": [0.11, 0.39, 8.1, 8.8, 9.3], "r²SCAN+rVV10": [0.29, 0.53, 6.6, 7.6, 8.3], "optB88-vdW": [0.07, 0.36, 8.4, 9.1, 9.5], "RPBE": [-0.03, 0.47, 7.3, 8.1, 8.7], "bonds_at_the_saddle": "Cu–N 2.51 Å", "log10_prefactor": 12.2}, {"step": "Me-amd* + H* → HMe-amd*", "times": "1/2", "rev-vdW-DF2": [0.45, 1.18, 0.9, 3.1, 4.6], "r²SCAN+rVV10": [0.42, 1.29, -0.2, 2.1, 3.8], "optB88-vdW": [0.51, 1.27, 0.0, 2.3, 3.9], "RPBE": [0.33, 1.35, -0.8, 1.6, 3.4], "bonds_at_the_saddle": "N–H 1.41 Å", "log10_prefactor": 13.5}, {"step": "HMe-amd* → HMe-amd(g)", "times": "1/2", "rev-vdW-DF2": [1.49, 1.49, 2.8, 5.4, 7.1], "r²SCAN+rVV10": [1.78, 1.78, -0.2, 2.9, 5.0], "optB88-vdW": [1.54, 1.54, 2.3, 4.9, 6.8], "RPBE": [0.5, 0.5, 13.0, 13.1, 13.1], "log10_prefactor": 18.5}, {"step": "Cu* → Cu(s)", "reaction_energy_eV": {"rev-vdW-DF2": 0.0, "r²SCAN+rVV10": 0.02, "optB88-vdW": -0.02, "RPBE": 0.13}}]}, {"dose": "Al(CH3)3", "sum": "1/2 Cu(Me-amd)* + 1/2 Al(CH3)3(g) → 1/2 Al(Me-amd)(CH3)2(g) + 1/2 Cu* + 1/4 C2H4(g) + 1/2 H*", "steps": [{"step": "Cu(Me-amd)* → Cu* + Me-amd*", "times": "1/2", "values": "as above"}, {"step": "Al(CH3)3(g) → Al(CH3)3*", "times": "1/2", "rev-vdW-DF2": [-0.87, 0.0, 5.0, 4.9, 4.9], "r²SCAN+rVV10": [-1.08, 0.0, 5.0, 4.9, 4.9], "optB88-vdW": [-0.9, 0.0, 5.0, 4.9, 4.9], "RPBE": [-0.03, 0.0, 0.4, 0.5, 0.7]}, {"step": "Al(CH3)3* → Al(CH3)2* + CH3*, with no saddle by assumption", "times": "1/2", "note": "Many starts of Al(CH3)3* fell apart as they relaxed on the learned potential PET-MAD, so the simulation lets it split and rejoin with no saddle, beside any path that has one. DFT didn't test that.", "reaction_energy_eV": {"rev-vdW-DF2": -0.31, "r²SCAN+rVV10": -0.38, "optB88-vdW": -0.32, "RPBE": -0.43}}, {"step": "Al(CH3)2* + Me-amd* → Al(Me-amd)(CH3)2*", "times": "1/2", "rev-vdW-DF2": [-0.19, 0.0, 12.2, 12.1, 12.0], "r²SCAN+rVV10": [-0.26, 0.0, 13.0, 13.0, 12.8], "optB88-vdW": [-0.22, 0.0, 12.2, 12.0, 11.9], "RPBE": [0.06, 0.24, 9.0, 9.4, 9.7], "bonds_at_the_saddle": "Al–N 2.72 Å", "log10_prefactor": 12.1}, {"step": "Al(Me-amd)(CH3)2* → Al(Me-amd)(CH3)2(g)", "times": "1/2", "rev-vdW-DF2": [1.37, 1.37, 5.8, 8.2, 9.8], "r²SCAN+rVV10": [1.61, 1.61, 3.2, 6.0, 7.9], "optB88-vdW": [1.47, 1.47, 4.7, 7.2, 9.0], "RPBE": [-0.14, 0.0, 13.0, 13.1, 13.1], "log10_prefactor": 20.2}, {"step": "CH3* → CH2* + H*", "times": "1/2", "rev-vdW-DF2": [0.57, 1.35, -0.9, 1.4, 3.0], "r²SCAN+rVV10": [0.5, 1.33, -0.6, 1.6, 3.2], "optB88-vdW": [0.6, 1.42, -1.6, 0.8, 2.5], "RPBE": [0.72, 1.47, -2.1, 0.4, 2.2], "bonds_at_the_saddle": "C–H 1.92 Å", "log10_prefactor": 13.3}, {"step": "2 CH2* → C2H4*", "times": "1/4", "rev-vdW-DF2": [-0.33, 0.53, 6.7, 7.7, 8.5], "r²SCAN+rVV10": [-0.13, 0.47, 7.4, 8.3, 9.0], "optB88-vdW": [-0.36, 0.57, 6.3, 7.4, 8.2], "RPBE": [-0.41, 0.47, 7.4, 8.3, 9.0], "bonds_at_the_saddle": "C–C 2.29 Å", "log10_prefactor": 12.4}, {"step": "C2H4* → C2H4(g)", "times": "1/4", "rev-vdW-DF2": [0.51, 0.51, 11.4, 12.2, 12.8], "r²SCAN+rVV10": [0.61, 0.61, 10.3, 11.4, 12.1], "optB88-vdW": [0.55, 0.55, 10.9, 11.8, 12.5], "RPBE": [-0.09, 0.0, 13.0, 13.1, 13.1], "log10_prefactor": 16.7}]}]}, "competing_reactions": {"fastest_steps_of_each_reactant_and_ligand": {"Cu(Me-amd)*": [{"step": "Cu(Me-amd)* → Cu* + Me-amd*", "values": "as above"}, {"step": "Cu(Me-amd)* + H* → Cu* + HMe-amd*", "rev-vdW-DF2": [0.56, 1.31, -0.6, 1.8, 3.5], "r²SCAN+rVV10": [0.71, 1.47, -2.3, 0.4, 2.3], "optB88-vdW": [0.58, 1.37, -1.2, 1.3, 3.1], "RPBE": [0.3, 1.28, -0.2, 2.1, 3.8], "bonds_at_the_saddle": "Cu–N 2.12 Å, N–H 1.40 Å", "log10_prefactor": 13.4}, {"step": "Cu(Me-amd)* → Cu(CH3NC(CH2)NCH3)* + H*", "rev-vdW-DF2": [0.66, 1.43, -1.8, 0.5, 2.1], "r²SCAN+rVV10": [0.71, 1.56, -3.3, -0.7, 1.1], "optB88-vdW": [0.63, 1.43, -1.8, 0.5, 2.1], "RPBE": [0.91, 1.77, -5.5, -2.5, -0.4], "bonds_at_the_saddle": "C–H 1.75 Å", "log10_prefactor": 13.0}, {"step": "Cu(Me-amd)* → Cu(Me-amd)(g)", "rev-vdW-DF2": [4.76, 4.76, -30.2, -21.6, -15.6], "r²SCAN+rVV10": [5.46, 5.46, -37.7, -27.8, -20.8], "optB88-vdW": [4.77, 4.77, -30.3, -21.7, -15.6], "RPBE": [3.41, 3.41, -15.8, -9.7, -5.5], "log10_prefactor": 20.3}], "Al(CH3)3*": [{"step": "Al(CH3)3* → Al(CH3)2* + CH3*", "rev-vdW-DF2": [-0.31, 0.02, 12.6, 12.6, 12.7], "r²SCAN+rVV10": [-0.38, 0.01, 12.7, 12.7, 12.7], "optB88-vdW": [-0.32, 0.01, 12.7, 12.7, 12.7], "RPBE": [-0.43, 0.01, 12.7, 12.7, 12.7], "bonds_at_the_saddle": "Al–C 2.79 Å", "log10_prefactor": 12.8}, {"step": "Al(CH3)3* → Al(CH3)3(g)", "rev-vdW-DF2": [0.87, 0.87, 8.7, 10.1, 11.1], "r²SCAN+rVV10": [1.08, 1.08, 6.4, 8.3, 9.5], "optB88-vdW": [0.9, 0.9, 8.4, 9.9, 10.9], "RPBE": [0.03, 0.03, 13.0, 13.1, 13.1], "log10_prefactor": 17.8}], "Me-amd*": [{"step": "Me-amd* → CH3CNCH3* + CH3N*", "rev-vdW-DF2": [-0.11, 1.09, 2.1, 4.0, 5.3], "r²SCAN+rVV10": [-0.19, 1.15, 1.5, 3.5, 4.8], "optB88-vdW": [-0.18, 1.05, 2.5, 4.3, 5.6], "RPBE": [-0.02, 1.37, -0.9, 1.5, 3.2], "bonds_at_the_saddle": "C–N 2.16 Å", "log10_prefactor": 13.6}, {"step": "Me-amd* → CH3NC(CH2)NCH3* + H*", "rev-vdW-DF2": [0.53, 1.31, 0.3, 2.4, 3.9], "r²SCAN+rVV10": [0.5, 1.2, 1.5, 3.4, 4.7], "optB88-vdW": [0.52, 1.36, -0.2, 2.0, 3.5], "RPBE": [0.84, 1.7, -3.8, -1.0, 1.0], "bonds_at_the_saddle": "C–H 1.74 Å", "log10_prefactor": 13.9}], "CH3*": [{"step": "CH3* → CH2* + H*", "values": "as above"}, {"step": "CH3* → CH3(g)", "rev-vdW-DF2": [2.19, 2.19, -6.5, -2.7, 0.0], "r²SCAN+rVV10": [2.18, 2.18, -6.4, -2.6, 0.1], "optB88-vdW": [2.18, 2.18, -6.4, -2.6, 0.0], "RPBE": [1.79, 1.79, -2.3, 0.8, 2.9], "log10_prefactor": 16.6}]}, "the_precursor_alone": {"about": "One dose and purge of the precursor on the clean face at 400 °C, in rev-vdW-DF2's simulation.", "gases_given_off_less_taken_up_per_nm2": {"HCN(g)": 94, "CH3CHNCH3(g)": 94, "[Cu(Me-amd)]2(g)": -64, "H2(g)": 41, "HMe-amd(g)": 29, "C2H2(g)": 2.1, "C2H4(g)": 2.0}, "left_on_each_nm2": {"Cu*": 6.5, "N*": 4.1, "CH3NC(CH)N*": 1.6, "C*": 1.2, "CHCN*": 0.13}, "one_of_its_routes": "[Cu(Me-amd)]2(g) → 2 Cu(s) + HMe-amd(g) + CH3CHNCH3(g) + HCN(g)", "steps": [{"step": "[Cu(Me-amd)]2(g) → 2 Cu(Me-amd)*", "values": "as above"}, {"step": "Cu(Me-amd)* → Cu* + Me-amd*", "times": "2", "values": "as above"}, {"step": "Me-amd* → CH3CNCH3* + CH3N*", "values": "as above"}, {"step": "CH3N* → CH2N* + H*", "rev-vdW-DF2": [0.56, 1.36, 0.0, 2.2, 3.8], "r²SCAN+rVV10": [0.41, 1.42, -0.7, 1.7, 3.3], "optB88-vdW": [0.55, 1.41, -0.6, 1.8, 3.4], "RPBE": [0.98, 1.48, -1.3, 1.2, 2.9], "bonds_at_the_saddle": "C–H 1.67 Å", "log10_prefactor": 14.2}, {"step": "CH2N* → HCN* + H*", "rev-vdW-DF2": [0.42, 1.08, 3.2, 5.0, 6.2], "r²SCAN+rVV10": [0.42, 1.2, 2.0, 4.0, 5.4], "optB88-vdW": [0.47, 1.16, 2.4, 4.3, 5.6], "RPBE": [0.37, 1.04, 3.6, 5.3, 6.5], "bonds_at_the_saddle": "C–H 1.86 Å", "log10_prefactor": 14.5}, {"step": "Me-amd* + H* → HMe-amd*", "values": "as above"}, {"step": "HMe-amd* → HMe-amd(g)", "values": "as above"}, {"step": "CH3CNCH3* + H* → CH3CHNCH3*", "rev-vdW-DF2": [-0.16, 0.73, 5.5, 6.8, 7.8], "r²SCAN+rVV10": [0.03, 0.96, 3.1, 4.8, 6.0], "optB88-vdW": [-0.19, 0.75, 5.3, 6.7, 7.6], "RPBE": [-0.05, 0.73, 5.5, 6.8, 7.7], "bonds_at_the_saddle": "C–H 1.54 Å", "log10_prefactor": 13.2}, {"step": "CH3CHNCH3* → CH3CHNCH3(g)", "rev-vdW-DF2": [1.35, 1.35, 4.7, 7.0, 8.7], "r²SCAN+rVV10": [1.51, 1.51, 3.0, 5.6, 7.5], "optB88-vdW": [1.44, 1.44, 3.7, 6.3, 8.0], "RPBE": [0.28, 0.28, 13.0, 13.1, 13.1], "log10_prefactor": 18.9}, {"step": "HCN* → HCN(g)", "rev-vdW-DF2": [1.49, 1.49, 1.6, 4.3, 6.2], "r²SCAN+rVV10": [1.55, 1.55, 1.0, 3.8, 5.7], "optB88-vdW": [1.51, 1.51, 1.4, 4.1, 6.0], "RPBE": [0.63, 0.63, 10.8, 11.9, 12.7], "log10_prefactor": 17.4}, {"step": "Cu* → Cu(s)", "times": "2", "values": "as above"}]}, "by_thermodynamics": {"about": "Each reactant's most favourable overall reaction by itself or with the film, whatever its rate, among the calculated solids and this network's gases, by rev-vdW-DF2's free energy at 300 °C.", "[Cu(Me-amd)]2": {"reaction": "50/3 CuAl2(s) + [Cu(Me-amd)]2(g) → 8/3 Al4C3(s) + 56/3 CuAl(s) + 4 AlN(s) + 9 H2(g)", "electronic energy, and free energy at 200, 300 and 400 °C with each gas at 1 bar, in eV": {"rev-vdW-DF2": [-14.93, -20.02, -20.63, -21.26], "r²SCAN+rVV10": [-17.41, -22.5, -23.11, -23.74], "optB88-vdW": [-17.39, -22.48, -23.1, -23.72], "RPBE": [-9.84, -14.93, -15.54, -16.17]}, "agreement": "The functionals agree on the sign at 300 °C, where they differ by up to 7.57 eV, or 37% of its mean size."}, "Al(CH3)3": {"reaction": "3 CuAl2(s) + Al(CH3)3(g) → Al4C3(s) + 3 CuAl(s) + 9/2 H2(g)", "electronic energy, and free energy at 200, 300 and 400 °C with each gas at 1 bar, in eV": {"rev-vdW-DF2": [-0.13, -2.18, -2.44, -2.7], "r²SCAN+rVV10": [-0.29, -2.34, -2.6, -2.87], "optB88-vdW": [-0.52, -2.57, -2.83, -3.1], "RPBE": [1.31, -0.74, -1.0, -1.27]}, "agreement": "The functionals agree on the sign at 300 °C, where they differ by up to 1.83 eV, or 83% of its mean size."}}, "decomposition_in_the_gas": {"method": "Single points in Gaussian bases in our DFT code, on PBE0-D3(BJ) structures, for the single steps that a search with the learned potential OrbMol-v2 found likeliest. Saddles have transition-state theory's rates, and bonds that break without one a ceiling, from rejoining at every collision. The rates are for 10 Pa of the vapour in 100 Pa of N2, and are forward ones alone, so less is lost where the products rejoin. Surfaces, chains and routes of several steps aren't counted, and can be far faster. Against 5 measured rates of silanes' and aluminium alkyls' eliminations at high pressure, the rates were off by a mean factor of 18.1 in ωB97M-V, 19.8 in PBE0-D3(BJ) and 86.0 in r²SCAN-D4. As free-energy barriers, in ωB97M-V, 8 differences between them of over 0.2 eV (0.68 on average) were 29% off, and 100% had the right sign. So ωB97M-V missed our pass mark (tenfold, with differences under 50% off and 85% right in sign). No transition metal's rate was checked, nor the slowing at low pressure. These rates aren't in the simulation.", "[Cu(Me-amd)]2": {"fastest_at_400_°C": "Cu(Me-amd) → CuH + CH3NC(CH3)NCH2", "doubts": ["These are the rates of the route through single Cu(Me-amd) alone, and neither the vapour's rate nor a ceiling on it: at 300 °C it's mostly oligomers, which may decompose far faster by themselves."], "log10 of the calculated channels' forward rate per second at 200, 300 and 400 °C": {"ωB97M-V": [-14.0, -7.5, -3.3], "PBE0-D3(BJ)": [-16.1, -9.0, -4.3], "r²SCAN-D4": [-18.1, -10.8, -6.0], "ωB97M(2)": [-18.1, -10.6, -5.7], "CCSD(T)": [-17.8, -10.3, -5.5]}, "notes_on_the_results": {"doubts": ["The splitting of Cu2(Me-amd)2 isn't counted as decomposition. In ωB97M-V, under 0.1% of the formula units in 10 Pa are single Cu(Me-amd) at 100 °C, and under 0.1% at 400 °C. The total lacks their reactions with each other, and the oligomers' own channels."]}}, "Al(CH3)3": {"fastest_at_400_°C": "Al(CH3)3 → Al(CH3)2 + CH3", "log10 of a ceiling on the calculated channels' forward rate per second at 200, 300 and 400 °C": {"ωB97M-V": [-21.6, -14.8, -9.9], "PBE0-D3(BJ)": [-18.9, -12.6, -8.1], "r²SCAN-D4": [-17.6, -11.4, -7.1], "ωB97M(2)": [-21.1, -14.3, -9.6], "CCSD(T)": [-20.3, -13.7, -9.0]}}}}, "simulated_growth": {"about": "Simulated every 25 °C. Growth is the metal's atoms a nm² in the last cycle, and counts from 0.15. It's unlimited, as in chemical vapour deposition, if it's over 30 or if a dose of the precursor by itself still deposits over a quarter as much after 200 to 1,900 s of it, on the shared steps, which lack any traps or routes that this cycle's add. That deposit may then still be changing, by tenfold or more. What one reactant deposits otherwise is named at about that share, and etching is a net loss of the metal. Such rates assume an endless supply of gas. Self-limited growth needn't be saturated, since the cycle may clear the residues that stop a reactant by itself. A window is where growth is self-limited, the metal's share of the deposit is within 9 at.% of the film's, the precursor doesn't go on depositing with its residues, and no foreign solid is named. One is named only if it's favoured at the end of every dose (in unlimited growth, of the precursor's), among the elements and the incomplete set of compounds, nearly all binary, that were calculated. The face also has to hold over one atom a nm² of each of its foreign elements, even if only in whole ligands, so a solid may be favoured within a window too. Of several, the one that gains most for each of its atoms is named, though another may be more stable. Where the cycles swing, and no solid passes that test in all of them, one that passes it in over half of them is named. Wherever growth passed those tests as self-limited, up to five cycles were also run with the precursor's dose 100 times as long, and likewise with that of any co-reactant with Al or Zn. The precursor's part of a deposit is its metal, and that co-reactant's is all the rest. Unless that part was then under 4.5 atoms a nm², or under 7.5 times the usual growth, whole runs followed with the dose 10 and 100 times as long, and one that swings gives its mean. A rise from one length to the next is steep if each usual dose's length adds over 0.15 atoms a nm², and over a quarter of the usual growth. Growth doesn't count as self-limited where that part passes 45 atoms a nm² (80 for the precursor on a metal, with a co-reactant of Si or B, or with one of Al or Zn where the precursor alone deposits under 0.15) with or after a steep rise, even if it then levels off. Where the hundredfold dose gave under 45, but over 13.5 and over 22.5 times the usual growth, a dose 1,000 times as long was run too, which counts only if its own rise is steep. All those runs start from the clean face, which a longer dose can poison sooner, so a rise can be missed. The amounts are given up to 400 °C, and not for the further runs. All four functionals put every checked deposition from a halide, a carbonyl or RuO4 too far uphill, by about half of its enthalpy's mean size, so a lack of growth, or etching, may be false even where they agree.", "doubt": "Any metal from the precursor by itself grows at this compound face's rates, though it would soon cover the face, so such growth may be false. As the precursor lands, a ligand already lets go of much of its hold on the metal, so its binding includes that, and its first barriers aren't those of the whole molecule. Whether a search finds such a form is partly chance, and can make similar precursors' binding differ by over 2 eV. The precursor's carbon has no sink in the model's main runs, so any that stays shuts the face, and limits the growth by assumption. A lack of deposition by the precursor alone, or a window's upper end, is therefore no sign that it's stable. In the other limit, if its carbon can also become graphite with no barrier, which may be too easy, the precursor alone first goes on depositing at 400 °C in rev-vdW-DF2. Only bare C atoms and chains become graphite, so any other fragments can jam the face, and delay that by over 100 K. Growth counts as self-limited at 300 °C in RPBE, though it's unlimited at a lower temperature. Only thresholds tell the two apart, so it may still rise in step with the dose. At 100 °C in rev-vdW-DF2, where no growth is given, Cu starts to deposit within 200 more cycles, though perhaps not as the pure film. A functional was run so long at one temperature at most, so growth may start late at others too. At 325 °C in rev-vdW-DF2; 250 °C in optB88-vdW the cycles don't settle, but swing, and their mean is given. Such swings need the model's uniform layer, and may not be real. In rev-vdW-DF2 at 300 to 350 and 400 °C a dose converts or removes nearly all of the main solid in the one layer within reach, so with a deeper reach it might go on. Near or below the simulated amounts of Cu*, Me-amd*, C* and N*, DFT's layers rebuild the face or react, so their saturation is unsure, and a real face may go on reacting.", "rev-vdW-DF2": {"outcomes": {"50 to 100 °C": "no growth of CuAl2, with solid C favoured", "125 to 150 °C": "self-limited growth, off the film's composition, with solid C favoured", "175 to 250 °C": "no growth of CuAl2, with solid C favoured; the co-reactant by itself, from the clean face, goes on depositing its own metal", "275 °C": "growth, off the film's composition, with solid C favoured; the co-reactant by itself, from the clean face, goes on depositing its own metal", "300 to 350 °C": "growth, off the film's composition, with solid C favoured; a dose converts or removes nearly all of the main solid within reach, so the amounts may depend on that assumed depth; the co-reactant by itself, from the clean face, goes on depositing its own metal", "375 °C": "growth, off the film's composition, with solid C favoured; the co-reactant by itself, from the clean face, goes on depositing its own metal", "400 to 575 °C": "unlimited growth, off the film's composition, with solid C favoured; a dose converts or removes nearly all of the main solid within reach, so the amounts may depend on that assumed depth; the co-reactant by itself, from the clean face, goes on depositing its own metal", "600 to 650 °C": "unlimited growth, off the film's composition, with solid C favoured; the co-reactant by itself, from the clean face, goes on depositing its own metal"}, "°C": [100, 150, 200, 250, 300, 350, 400], "Cu in a cycle": [0.0052, 0.7, 0.029, 0.13, 1.6, 2.8, 59], "Al in a cycle": [0, 0.0051, 0.019, 0.014, 0.68, 1.3, 400], "Cu from the precursor alone, with no sink for its carbon": [0.026, 0, 0, 0, 0, 0.02, 0.31], "Cu from the precursor alone, if its residues can form solids, and its carbon graphite, with no barrier": [0.026, 0, 0, 0, 0, 0.017, 0.19], "atoms from Al(CH3)3 alone, in one dose after a long exposure of the clean face": [0, 0.047, 0.86, 10, 70, 340, 1300], "still_changing_in_the_last_cycle": "100, 150, 225 to 250 and 300 °C", "earlier_cycles_that_did_grow_where_the_last_doesn't,_if_ten_or_more": {"175 °C": 30, "200 °C": 14}, "where_the_layer_swings_from_cycle_to_cycle_so_that_the_last_ones'_mean_is_given": "325 °C", "C left in broken ligands by its first dose": [0.63, 7.9, 9.2, 9.8, 12, 12, 6.2], "at_100_°C_where_the_cycles_give_no_growth": {"left_on_each_nm2": {"CH3N*": 4.8, "Cu*": 4.4, "Al(Me-amd)*": 2.7, "CH3NC(CH)N*": 1.1}, "Cu in a cycle, as the mean of the last 20 of 200 more": 0.54}}, "r²SCAN+rVV10": {"outcomes": {"50 to 75 °C": "no growth of CuAl2, with solid AlN favoured", "100 to 125 °C": "no growth of CuAl2, with solid C favoured", "150 to 175 °C": "growth, off the film's composition, with solid C favoured; the co-reactant by itself, from the clean face, goes on depositing its own metal", "200 °C": "no growth of CuAl2, with solid C favoured; the co-reactant by itself, from the clean face, goes on depositing its own metal", "225 °C": "no growth of CuAl2, with solid C favoured; a dose converts or removes nearly all of the main solid within reach, so the amounts may depend on that assumed depth; the co-reactant by itself, from the clean face, goes on depositing its own metal", "250 to 350 °C": "no growth of CuAl2, with solid C favoured; the co-reactant by itself, from the clean face, goes on depositing its own metal", "375 °C": "growth, off the film's composition, with solid C favoured; the co-reactant by itself, from the clean face, goes on depositing its own metal", "400 °C": "the cycles deposit an excess of the co-reactant's metal, off the film's composition, with solid C favoured; the co-reactant by itself, from the clean face, goes on depositing its own metal", "425 to 500 °C": "the cycles deposit an excess of the co-reactant's metal, off the film's composition, with solid C favoured; a dose converts or removes nearly all of the main solid within reach, so the amounts may depend on that assumed depth; the co-reactant by itself, from the clean face, goes on depositing its own metal", "525 to 625 °C": "unlimited growth, off the film's composition, with solid C favoured; a dose converts or removes nearly all of the main solid within reach, so the amounts may depend on that assumed depth; the co-reactant by itself, from the clean face, goes on depositing its own metal", "650 °C": "unlimited growth, off the film's composition, with solid C favoured; the co-reactant by itself, from the clean face, goes on depositing its own metal"}, "°C": [100, 150, 200, 250, 300, 350, 400], "Cu in a cycle": [0, 0.4, 0.14, 0, 0, 0, 3.4], "Al in a cycle": [0, 0, 0.065, 0, 0, 0, 69], "Cu from the precursor alone, with no sink for its carbon": [0, 0.015, 0, 0, 0, 0, 0.019], "Cu from the precursor alone, if its residues can form solids, and its carbon graphite, with no barrier": [0, 0.015, 0, 0, 0, 0, 0.0078], "atoms from Al(CH3)3 alone, in one dose after a long exposure of the clean face": [0.011, 0.52, 10, 110, 760, 3900, 16000], "still_changing_in_the_last_cycle": "75, 125 to 150 and 225 °C", "earlier_cycles_that_did_grow_where_the_last_doesn't,_if_ten_or_more": {"100 °C": 12, "200 °C": 15}, "C left in broken ligands by its first dose": [1.1, 10, 12, 12, 12, 12, 11], "at_125_°C_where_the_cycles_give_no_growth": {"left_on_each_nm2": {"Cu*": 6.4, "CH3NC(CH)N*": 3.8, "Al(Me-amd)*": 2.7, "CH3NC(CH2)NCH2*": 0.33}}}, "optB88-vdW": {"outcomes": {"50 °C": "no growth of CuAl2, with solid AlN favoured", "75 to 125 °C": "no growth of CuAl2, with solid C favoured", "150 to 175 °C": "unlimited growth, off the film's composition, with solid C favoured", "200 °C": "no growth of CuAl2, with solid C favoured", "225 to 250 °C": "no growth of CuAl2, with solid C favoured; the co-reactant by itself, from the clean face, goes on depositing its own metal", "275 to 300 °C": "growth, off the film's composition, with solid C favoured; the co-reactant by itself, from the clean face, goes on depositing its own metal", "325 °C": "growth, off the film's composition, with solid C favoured; a dose converts or removes nearly all of the main solid within reach, so the amounts may depend on that assumed depth; the co-reactant by itself, from the clean face, goes on depositing its own metal", "350 °C": "growth, off the film's composition, with solid C favoured; the co-reactant by itself, from the clean face, goes on depositing its own metal", "375 °C": "growth, off the film's composition, with solid AlN favoured; a dose converts or removes nearly all of the main solid within reach, so the amounts may depend on that assumed depth; the co-reactant by itself, from the clean face, goes on depositing its own metal", "400 °C": "unlimited growth, off the film's composition, with solid C favoured; the co-reactant by itself, from the clean face, goes on depositing its own metal", "425 °C": "unlimited growth, with solid C favoured; a dose converts or removes nearly all of the main solid within reach, so the amounts may depend on that assumed depth; the co-reactant by itself, from the clean face, goes on depositing its own metal", "450 to 575 °C": "unlimited growth, off the film's composition, with solid C favoured; a dose converts or removes nearly all of the main solid within reach, so the amounts may depend on that assumed depth; the co-reactant by itself, from the clean face, goes on depositing its own metal", "600 to 650 °C": "unlimited growth, off the film's composition, with solid C favoured; the co-reactant by itself, from the clean face, goes on depositing its own metal"}, "°C": [100, 150, 200, 250, 300, 350, 400], "Cu in a cycle": [0.012, 0.49, 0.046, 0.14, 2.3, 2.8, 120], "Al in a cycle": [0, 0, 0.032, 0.049, 0.76, 1.3, 78], "Cu from the precursor alone, with no sink for its carbon": [0.0052, 0.16, 0, 0, 0.01, 0.029, 0.4], "Cu from the precursor alone, if its residues can form solids, and its carbon graphite, with no barrier": [0.0052, 0.16, 0, 0, 0.0099, 0.03, 0.31], "atoms from Al(CH3)3 alone, in one dose after a long exposure of the clean face": [0, 0, 0.11, 1.4, 11, 58, 240], "still_changing_in_the_last_cycle": "125, 175 and 225 °C", "earlier_cycles_that_did_grow_where_the_last_doesn't,_if_ten_or_more": {"125 °C": 14, "200 °C": 31, "225 °C": 20}, "where_the_layer_swings_from_cycle_to_cycle_so_that_the_last_ones'_mean_is_given": "250 °C", "C left in broken ligands by its first dose": [0.48, 9.4, 7.6, 4.3, 7.1, 12, 4.3], "at_125_°C_where_the_cycles_give_no_growth": {"left_on_each_nm2": {"Cu*": 6.5, "CH3N*": 6.2, "CH3NC(CH)N*": 0.7, "H*": 0.22}, "most_limiting_step": "CH2N* → HCN* + H*, in the dose and purge of Al(CH3)3. Its barrier on the bare face is 1.16 eV. Made ten times faster both ways, it raises the growth a few cycles later from 0.11 to 0.23, the most of 11 tried that pile up no residue. Over the last 20 of 200 more cycles the mean growth is 0.24 with that haste, and 0.11 without."}}, "RPBE": {"outcomes": {"50 to 75 °C": "no growth of CuAl2, with solid AlN favoured", "100 °C": "no growth of CuAl2, with solid C favoured", "125 to 225 °C": "self-limited growth, off the film's composition, with solid C favoured", "250 °C": "unlimited growth, off the film's composition, with solid C favoured", "275 °C": "unlimited growth, off the film's composition, with solid C favoured; a dose converts or removes nearly all of the main solid within reach, so the amounts may depend on that assumed depth", "300 °C": "self-limited growth, off the film's composition, with solid AlN favoured", "325 °C": "growth, off the film's composition, with solid C favoured; the deposit rises steeply with a longer dose of Al(CH3)3, to several layers", "350 °C": "growth, off the film's composition, with solid C favoured; a dose converts or removes nearly all of the main solid within reach, so the amounts may depend on that assumed depth; the deposit rises steeply with a longer dose of Al(CH3)3, to several layers", "375 to 400 °C": "unlimited growth, off the film's composition, with solid C favoured; a dose converts or removes nearly all of the main solid within reach, so the amounts may depend on that assumed depth", "425 to 500 °C": "unlimited growth, off the film's composition, with solid C favoured; a dose converts or removes nearly all of the main solid within reach, so the amounts may depend on that assumed depth; the co-reactant by itself, from the clean face, goes on depositing its own metal", "525 to 575 °C": "unlimited growth, off the film's composition, with solid AlN favoured; a dose converts or removes nearly all of the main solid within reach, so the amounts may depend on that assumed depth; the co-reactant by itself, from the clean face, goes on depositing its own metal", "600 to 625 °C": "unlimited growth, off the film's composition, with solid AlN favoured; the co-reactant by itself, from the clean face, goes on depositing its own metal", "650 °C": "unlimited growth, off the film's composition, with solid AlN favoured"}, "°C": [100, 150, 200, 250, 300, 350, 400], "Cu in a cycle": [0, 2.6, 2.1, 2.4, 4.0, 20, 120], "Al in a cycle": [0, 0, 0.011, 0.89, 1.9, 15, 110], "Cu from the precursor alone, with no sink for its carbon": [0, 0.018, 0.023, 0.66, 0.82, 0.59, 1.1], "Cu from the precursor alone, if its residues can form solids, and its carbon graphite, with no barrier": [0, 0.018, 0.023, 0.66, 0.82, 0.34, 0.23], "atoms from Al(CH3)3 alone, in one dose after a long exposure of the clean face": [0, 0, 0, 0.012, 0.32, 3.7, 30], "atoms a nm² in a cycle with longer doses of [Cu(Me-amd)]2": {"300 °C, where a longer dose's amounts are still changing": {"times as long": [1, 10, 100], "Cu": [4.0, 4.4, 2.2], "Al": [1.9, 2.1, 1.1]}}, "atoms a nm² in a cycle with longer doses of Al(CH3)3": {"300 °C": {"times as long": [1, 10, 100], "Cu": [4.0, 10, 20], "Al": [1.9, 9.4, 43]}, "325 °C": {"times as long": [1, 10, 100], "Cu": [8.4, 27, 37], "Al": [4.8, 28, 140]}, "350 °C": {"times as long": [1, 10, 100], "Cu": [20, 56, 75], "Al": [15, 77, 420]}}, "still_changing_in_the_last_cycle": "300 to 325 °C", "C left in broken ligands by its first dose": [0, 0.29, 4.4, 4.6, 0.53, 0.042, 0.09], "at_100_°C_where_the_cycles_give_no_growth": {"left_on_each_nm2": {"Al(Me-amd)*": 2.7, "Cu(Me-amd)*": 2.0, "Cu*": 1.6, "Al*": 1.2}, "most_limiting_step": "Me-amd* → CH3CNCH3* + CH3N*, in the dose and purge of Al(CH3)3. Its barrier on the bare face is 1.37 eV. Made ten times faster both ways, it raises the growth a few cycles later from 0.0022 to 0.015, the most of 10 tried that pile up no residue. Over the last 20 of 200 more cycles the mean growth is 1.4 with that haste, and 0.0025 without."}}, "rev-vdW-DF2, if every adsorbate crowds every other": {"50 to 75 °C": "no growth of CuAl2, with solid AlN favoured", "100 to 200 °C": "no growth of CuAl2, with solid C favoured", "225 °C": "self-limited growth, off the film's composition, with solid C favoured", "250 to 300 °C": "unlimited growth, off the film's composition, with solid C favoured", "325 to 350 °C": "growth, off the film's composition, with solid AlN favoured; the deposit rises steeply with a longer dose of Al(CH3)3, to several layers", "375 to 425 °C": "unlimited growth, off the film's composition, with solid AlN favoured; a dose converts or removes nearly all of the main solid within reach, so the amounts may depend on that assumed depth", "450 °C": "unlimited growth, off the film's composition, with solid C favoured; the co-reactant by itself, from the clean face, goes on depositing its own metal", "475 °C": "unlimited growth, with solid AlN favoured; a dose converts or removes nearly all of the main solid within reach, so the amounts may depend on that assumed depth", "500 to 525 °C": "unlimited growth, with solid AlN favoured; a dose converts or removes nearly all of the main solid within reach, so the amounts may depend on that assumed depth; the co-reactant by itself, from the clean face, goes on depositing its own metal", "550 °C": "unlimited growth, off the film's composition, with solid AlN favoured; a dose converts or removes nearly all of the main solid within reach, so the amounts may depend on that assumed depth; the co-reactant by itself, from the clean face, goes on depositing its own metal", "575 to 650 °C": "unlimited growth, off the film's composition, with solid AlN favoured; the co-reactant by itself, from the clean face, goes on depositing its own metal"}}, "one_simulated_cycle": {"about": "Cycle 100 of rev-vdW-DF2's simulation at 150 °C, on each nm². Only the largest amounts are given.", "doses": [{"dose": "[Cu(Me-amd)]2", "gases_given_off_less_taken_up": {"[Cu(Me-amd)]2(g)": -0.35, "HMe-amd(g)": 0.22, "CH3CHNCH3(g)": 0.22, "HCN(g)": 0.16, "Al(Me-amd)(CH3)2(g)": 0.039, "C2H4(g)": 0.0088, "H2(g)": 0.006}, "left_after_its_purge": {"Cu*": 6.5, "CH3NC(CH)N*": 3.2, "CH3N*": 0.94, "N*": 0.21, "H*": 0.12, "Cu(Me-amd)*": 0.12}, "change_in_solids": {"Cu(s)": 0.89, "Cu3Al(s)": -0.071}}, {"dose": "Al(CH3)3", "gases_given_off_less_taken_up": {"Al(CH3)3(g)": -0.24, "Al(Me-amd)(CH3)2(g)": 0.2, "H2(g)": 0.16, "C2H4(g)": 0.12, "HCN(g)": 0.084}, "left_after_its_purge": {"Cu*": 6.5, "CH3NC(CH)N*": 3.2, "CH3N*": 0.85, "N*": 0.21, "H*": 0.2, "CH3*": 0.088}, "change_in_solids": {"Cu(s)": -0.21, "Cu3Al(s)": 0.074}}], "atoms_still_piling_up_in_each_cycle": {"C": 0.03, "N": 0.015}}, "simulated_window_up_to_400_°C": {"rev-vdW-DF2": "none", "r²SCAN+rVV10": "none", "optB88-vdW": "none", "RPBE": "none", "agreement": "No functional has one.", "rev-vdW-DF2, if every adsorbate crowds every other": "none", "self-limited growth, without the window's other conditions": {"rev-vdW-DF2": "125 to 150 °C", "r²SCAN+rVV10": "none", "optB88-vdW": "none", "RPBE": "125 to 225 and 300 °C"}}}